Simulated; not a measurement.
{"formula": "Hg2CdS3", "space_group": "Cc", "property": "a calculation that gave no result", "of": {"calculation": "a search for hops corrected in HSE06", "settings": {"ion": "Cd", "by": "interstitial", "directions": 1}}, "method": {"name": "a search for hops corrected in HSE06, for the crystal as relaxed in r²SCAN+rVV10", "program": "dft"}, "caution": "The crystal's structure or ground state is in some doubt; see the notes after the results.", "structure": {"cell": {"a": 7.2, "b": 12.468, "c": 7.207, "beta": 109.52}, "sites": [["Hg", "4a", 0.0004, 0.0831, -0.0008], ["Hg", "4a", 0, 0.2507, 0.5], ["Cd", "4a", 0.4993, 0.0834, 0.4988], ["S", "4a", 0.3727, 0.4163, 0.1234], ["S", "4a", 0.3766, 0.0818, 0.1264], ["S", "4a", 0.3762, 0.249, 0.624]], "relaxed_in": "r²SCAN+rVV10", "starting_structure": "a calculated one from the Alexandria database"}, "ground_state": {"method": "r²SCAN+rVV10", "program": "dft", "energy_above_hull_meV_per_atom": 32, "magnetic_order": "none"}, "notes_on_the_results": {"notes": ["No barrier is given for interstitial Cd, since one candidate hop's saddle wasn't reached or wasn't sought, and the learned potential's rough energy halfway along it, 0.41 eV in this supercell, leaves open that this hop gives a lower path, once 0.21 eV is allowed for that energy's error. The search ran in the learned potential PET-MAD, in a supercell of 60 atoms that repeats every 11.8 Å, with the crystal's lattice held. The interstitial is made by adding Cd²⁺, against a uniform background charge. The lattice is r²SCAN+rVV10's, and HSE06's own could give another barrier. Nothing is added to HSE06 for the dispersion forces that the ground state's method has. r²SCAN+rVV10 by the DFT code ran first, and put the saddle that seems to limit the path at 0.07 eV above one form of the interstitial, which needn't be the lowest in r²SCAN+rVV10, with no correction for the cell's size. That isn't HSE06's value. r²SCAN+rVV10's forces were already small for the interstitial and the saddle, which it left as the potential had relaxed them. As the potential relaxes it in this supercell, without DFT, the interstitial can rest in several forms. Form A is at (0.13, 0.24, 0.86), with 6 S at 2.70 to 2.82 Å, 3 Hg at 3.36 to 3.46 Å and 1 Cd at 3.09 Å (3 atoms of Hg have moved up to 1.2 Å). Form B, which is 0.02 eV higher, is at (0.60, 0.58, 0.36), with 6 S at 2.71 to 2.84 Å, 3 Hg at 3.36 to 3.42 Å and 1 Cd at 3.11 Å (3 atoms of Hg have moved up to 1.2 Å). Form C, which is 0.22 eV higher, is at (0.28, 0.58, 0.26), with 4 S at 2.53 to 2.61 Å, 4 Hg at 3.21 to 3.29 Å and 2 Cd at 3.17 Å. Form D, which is 0.24 eV higher, is at (0.25, 0.26, 0.26), with 4 S at 2.53 to 2.57 Å, 4 Hg at 3.20 to 3.27 Å and 2 Cd at 3.10 to 3.15 Å. In HSE06, form C is the lowest, and form D is as low, form A is 0.09 eV higher and form B is 0.12 eV higher. Energies are counted from the interstitial's lowest form, and the potential's values, in the same supercell, are in brackets. Those values, all of the potential's other figures below and the lengths of the hops come from structures that the potential relaxed and DFT didn't. The potential's figures are counted from its own lowest form, which it puts 0.22 eV below the one that is lowest in HSE06. The interstitial's hops calculated in HSE06 are one from form D to form B, of 2.67 Å, with its saddle at 0.16 eV (0.34); one from form C to form D, of 4.39 Å, at 0.18 eV (0.37); one from form C to form A, of 2.65 Å, at 0.18 eV (0.37); one from form D to form D, of 4.16 Å along ⟨101⟩, at 0.18 eV (0.35); one from form A to form B, of 3.98 Å, at 0.19 eV (0.38); one from form D to form A, of 2.76 Å, at 0.21 eV (0.41); one from form D to form B, of 4.67 Å, at 0.22 eV (0.37); one from form C to form B, of 2.19 Å, at 0.23 eV (0.37); one from form D to form A, of 2.60 Å, at 0.23 eV (0.36); one from form C to form D, of 4.20 Å, at 0.24 eV (0.40); one from form A to form B, of 4.03 Å, at 0.24 eV (0.40); one from form D to form B, of 4.69 Å, at 0.24 eV (0.39); one from form D to form A, of 4.65 Å, at 0.25 eV (0.40); one from form B to form B, of 4.11 Å in the bc plane, at 0.26 eV (0.41); one from form C to form A, of 4.85 Å, at 0.27 eV (0.41); one from form C to form D, of 4.02 Å, at 0.28 eV (0.42); one from form C to form D, of 4.07 Å, at 0.31 eV (0.42); one from form C to form A, of 4.69 Å, at 0.31 eV (0.42). The potential's own energies, on structures that it relaxed and DFT didn't, give 0.35 eV in this supercell. Taken as they stand, DFT's give a path along [101] at 0.18 eV. That figure is at best an upper limit, and doesn't count as a value. In the supercell the potential has 0.39 eV for the saddle that limits its own easiest path, and on the same structures, with no atom moved, a second potential, PET-OMat, has 0.28 eV.", "The remaining notes are on the crystal's structure and ground state.", "In r²SCAN+rVV10, a gap as narrow as this crystal's is often half the real one, or less."]}, "run_times": {"this_calculation": ["HSE06 single point (12 atoms, 3×3×3 k-mesh): 27 s on 16 vCPUs (AMD EPYC).", "HSE06 single point, 45 runs (61 atoms, 4 k-points, charged cell): 50 to 97 s each on 32 vCPUs (AMD EPYC), summing to 52 min.", "r²SCAN+rVV10 single point (12 atoms, 3×3×3 k-mesh): 11 s on 4 vCPUs (AMD EPYC).", "r²SCAN+rVV10 single point, 33 runs (61 atoms, 4 k-points, charged cell): 11 to 22 s each on 16 vCPUs (AMD EPYC), summing to 9.2 min.", "The learned potential PET-MAD, relaxations and nudged elastic bands for an interstitial's hops, then single points of the smaller cell in PET-OMat (61 atoms, at least 21 paths, minima and saddles relaxed again with 301 atoms): 52 min on 16 vCPUs (AMD EPYC).", "The learned potential PET-MAD, finite-difference Hessian to precondition DFT's steps, 22 runs (61 atoms): 30 to 45 s each on 4 vCPUs, summing to 12 min.", "Together these used 45 vCPU-hours."]}}